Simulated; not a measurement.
{"formula": "NaMnFe2(PO4)3", "space_group": "C2/c", "property": "band gap", "method": {"name": "HSE06, without phonons or spin–orbit coupling", "program": "dft", "known_error": "In our tests on 44 magnetic insulators of 3d metals, HSE06 missed the measured gap, mostly an edge of absorption, by 0.7 eV on average, and was usually too wide."}, "notes": ["Whether the gap is direct is judged in the zone of the magnetic cell, which is twice as large as the crystal's primitive cell and folds its bands.", "Excitations within a partly filled d shell can absorb light far below this gap.", "The remaining notes are on the crystal's structure and ground state.", "r²SCAN+U can choose the wrong magnetic order, or give one to a crystal that really has none."], "values": {"band_gap_eV": 2.61, "gap_type": "direct", "least_direct_gap_eV": 2.61, "sizes_of_the_largest_moments_within_atomic_spheres_μB": {"Mn": 4.29, "Fe": 4.0, "O": 0.11}}, "structure": {"cell": {"a": 12.009, "b": 12.541, "c": 6.404, "beta": 114.04}, "sites": [["Na", "4a", 0, 0, 0], ["Mn", "4e", 0, 0.2402, 0.25], ["Fe", "8f", 0.2186, 0.3484, 0.1262], ["P", "4e", 0, 0.7848, 0.25], ["P", "8f", 0.2442, 0.391, 0.6305], ["O", "8f", 0.0469, 0.2852, 0.9674], ["O", "8f", 0.1004, 0.1403, 0.7442], ["O", "8f", 0.1203, 0.1035, 0.3151], ["O", "8f", 0.1732, 0.3356, 0.3965], ["O", "8f", 0.1913, 0.4977, 0.1247], ["O", "8f", 0.2255, 0.322, 0.8168]], "relaxed_in": "r²SCAN+U (U = 1.7 eV on Mn and 2.5 eV on Fe)", "starting_structure": "a calculated one from the Open Quantum Materials Database"}, "ground_state": {"method": "r²SCAN+U", "program": "dft", "energy_above_hull_meV_per_atom": 0, "band_gap_eV": 1.64, "magnetic_order": "antiferromagnetic"}, "run_times": {"this_property": ["HSE06 single point with band energies (76 atoms, 6 k-points, bands at 8 k-points, spin-polarised): 2.6 min on 32 vCPUs (AMD EPYC)."]}}